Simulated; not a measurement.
{"formula": "C7H17Cl3NOTa", "space_group": "P-1", "property": "refractive index and optical absorption", "method": {"name": "r²SCAN+rVV10 by independent particles, moved to HSE06's gap, without excitons, local fields, phonons or spin–orbit coupling", "program": "dft", "known_error": "In our tests on three crystals of molecules or rare-gas atoms the refractive index was 6 to 9% too high, partly because their relaxed cells are denser than the measured ones."}, "notes": ["The onsets rest on HSE06's gap, which is too narrow in such crystals, and leave out excitons, which lower a real edge and so take back much of that error, or reverse it. In our two tests, that gap lay 0.3 and 0.4 eV above the measured edge of absorption.", "Coordinates of k are in the reciprocal axes of the conventional cell.", "The remaining notes are on the crystal's structure and ground state.", "In a crystal of molecules, the gap in r²SCAN+rVV10 was typically 35 to 45% narrower than by G₀W₀ in our tests."], "values": {"refractive_index_at_long_wavelengths": 1.71, "electronic_permittivity": 2.92, "refractive_index_at_589_nm": 1.74, "refractive_index_at_589_nm_by_polarisation": {"at 12° from c": 1.69, "at 6° from a": 1.76, "at 18° from b": 1.78}, "birefringence_at_long_wavelengths": 0.073, "birefringence_at_589_nm": 0.086, "abbe_number": 28, "onset_of_direct_absorption_at_1_per_μm_eV": 4.28, "onset_above_band_gap_eV": 0.04, "onset_of_direct_absorption_at_10_per_μm_eV": 4.59, "direct_absorption_at_589_nm_per_μm": 0, "efficiency_of_an_ideal_solar_cell_0.5_μm_thick_by_direct_absorption_percent": 0.0}, "structure": {"cell": {"a": 7.934, "b": 8.67, "c": 10.602, "alpha": 68.36, "beta": 85.99, "gamma": 71.16}, "sites": [["N", "2i", 0.1286, 0.3286, 0.2245], ["H", "2i", 0.0617, 0.2589, 0.7708], ["H", "2i", 0.0741, 0.4554, 0.6423], ["H", "2i", 0.0948, 0.5806, 0.0835], ["H", "2i", 0.1051, 0.4661, 0.8699], ["H", "2i", 0.1339, 0.5794, 0.3203], ["H", "2i", 0.2473, 0.8003, 0.1495], ["H", "2i", 0.3078, 0.6997, 0.4007], ["H", "2i", 0.3368, 0.4364, 0.0054], ["H", "2i", 0.3475, 0.4007, 0.2503], ["H", "2i", 0.3646, 0.2105, 0.0545], ["H", "2i", 0.3686, 0.3479, 0.5915], ["H", "2i", 0.3913, 0.1743, 0.3002], ["H", "2i", 0.4038, 0.1226, 0.6834], ["H", "2i", 0.427, 0.886, 0.1202], ["H", "2i", 0.4698, 0.6571, 0.198], ["H", "2i", 0.4808, 0.1926, 0.5168], ["H", "2i", 0.4613, 0.7219, 0.9104], ["Ta", "2i", 0.0282, 0.1414, 0.3058], ["C", "2i", 0.0048, 0.6001, 0.2757], ["C", "2i", 0.0254, 0.517, 0.1695], ["C", "2i", 0.3225, 0.3003, 0.2223], ["C", "2i", 0.3624, 0.798, 0.3297], ["C", "2i", 0.3764, 0.7846, 0.1906], ["C", "2i", 0.3942, 0.3073, 0.0843], ["C", "2i", 0.4622, 0.2164, 0.6117], ["O", "2i", 0.2357, 0.9638, 0.3183], ["Cl", "2i", 0.0845, 0.8836, 0.8831], ["Cl", "2i", 0.0923, 0.1217, 0.5394], ["Cl", "2i", 0.2665, 0.6751, 0.6776]], "relaxed_in": "r²SCAN+rVV10", "starting_structure": "a measured one from the Crystallography Open Database"}, "ground_state": {"method": "r²SCAN+rVV10", "program": "dft", "energy_above_hull_meV_per_atom": 92, "magnetic_order": "none"}, "notes_on_the_results": {"notes": ["Every transition is moved up by 0.91 eV, which makes the least direct gap 4.28 eV, as in HSE06. The band gap in HSE06 is 4.24 eV, and without phonons nothing is absorbed between the two.", "The transition across r²SCAN+rVV10's least direct gap, at a point near k = (0.37, 0, 0.25), is weak: its Kane energy 2|p|²/m is 0.11 eV, as a mean over polarisations. The first transition at that point whose mean Kane energy is 1 eV or more lies 1.52 eV higher.", "Some polarisation reaches 1 per μm at 4.28 eV, and each has done so by 5.00 eV. But they don't all reach it at once until 5.60 eV.", "Up to 11 eV, the mean ε₂, smoothed by 0.1 eV, has peaks of 1.9 at 4.9 eV, 3.6 at 5.9 eV, 2.3 at 8.9 eV and 2.3 at 9.9 eV."]}, "run_times": {"this_property": ["HSE06 single point with band energies (60 atoms, 12 k-points, bands at 7 k-points): 47 s on 32 vCPUs (Intel Xeon).", "r²SCAN+rVV10 single point with independent-particle optics (60 atoms, 36 k-points, 251 bands, k·p interpolation between the k-points): 72 s on 16 vCPUs (Intel Xeon).", "r²SCAN+rVV10 single point with independent-particle optics (60 atoms, 36 k-points, 1 k-point for the optics, 96 empty bands): 60 s on 16 vCPUs (Intel Xeon).", "Together these used 60 vCPU-minutes."]}}